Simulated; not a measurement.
{"formula": "NiCu2Zn", "space_group": "C2/m", "property": "electric field gradients and quadrupole couplings", "method": {"name": "r²SCAN", "program": "our DFT code", "known_error": "In our tests on 74 crystals, 83 quadrupole couplings of various elements lay typically 10% from the measured ones, and within 25% four times in five, though small ones can be far off."}, "notes": ["The gradients are for atoms at rest. Vzz is the tensor's principal value of largest size. A coupling is the size of eQVzz/h, for the isotope's tabulated quadrupole moment Q (Stone, IAEA, INDC(NDS)-0833, 2021).", "The gradient at Ni is less sure than the known error says. In our repeats of gradients over 0.3 × 10²¹ V/m² that passed our other checks, our DFT code's and VASP's sizes differed by over a quarter at 17 of 48 sites of Ni and 12 of 44 of Ir, against 4% of all others."], "caution": "Some of these results are doubtful; see the notes after them.", "structure": {"cell": {"a": 8.466, "b": 2.586, "c": 4.307, "beta": 101.49}, "sites": [["Ni", "2a", 0, 0, 0], ["Cu", "4i", 0.2526, 0, 0.7554], ["Zn", "2d", 0, 0.5, 0.5]], "relaxed_in": "r²SCAN", "starting_structure": "a calculated one from the Alexandria database"}, "values": {"sites": {"Ni": {"Vzz_1e21_V_per_m2": 1.82, "asymmetry": 0.17, "isotope": "61Ni", "quadrupole_coupling_size_MHz": 7.15, "highest_NQR_line_MHz": 3.59}, "Cu": {"Vzz_1e21_V_per_m2": 0.42, "asymmetry": 0.26, "Vzz_axis": "at 47° to its shortest bond (to Cu)", "isotope": "63Cu", "quadrupole_coupling_size_MHz": 2.25, "highest_NQR_line_MHz": 1.14}, "Zn": {"Vzz_1e21_V_per_m2": -3.09, "asymmetry": 0.28, "isotope": "67Zn", "quadrupole_coupling_size_MHz": 9.13, "highest_NQR_line_MHz": 2.7}}}, "ground_state": {"method": "r²SCAN", "program": "our DFT code", "energy_above_hull_meV_per_atom": 45, "magnetic_order": "none"}, "notes_on_the_results": {"notes": ["At Cu, a coarser mesh of k-points changes the gradient by 6%.", "By Löwdin's projections, Cu's d orbitals hold 9.80 electrons, and dxy + dx²−y² − (dxz + dyz)/2 − dz² is 0.00, with z along the axis of Vzz. These counts move charge from anions to cations, so they compare only between sites with like neighbours, and to about 0.03 electron. A positive imbalance makes Vzz more positive, but uneven p orbitals, which aren't counted, often outweigh it.", "At Ni and Zn, a coarser mesh of k-points may change the gradient by up to a quarter, or by 0.04 × 10²¹ V/m² where it is small.", "The remaining notes are on the crystal's structure and ground state.", "Another structure of this formula, a measured one (COD 2310325) in space group P4/mmm, lies 39 meV per atom below the crystal."]}, "run_times": {"this_property": ["Our DFT code, r²SCAN single point with electric field gradients, 2 runs (4 atoms): 28 s (21,296 k-points) and 49 s (8,192 k-points) on 16 vCPUs.", "Our DFT code, r²SCAN single point (4 atoms, 5,184 k-points): 23 s on 16 vCPUs (Intel Xeon).", "Together these used 27 vCPU-minutes."]}}